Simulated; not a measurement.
{"formula": "ZrTiSb", "space_group": "Pnma", "property": "orbital make-up of the electronic states", "method": {"name": "r²SCAN, with Löwdin's projections of the states", "program": "our DFT code", "known_error": "In our tests on 61 crystals, our DFT code and VASP agreed within 0.05 eV on a centre and 1 point on a share nine times in ten, but another choice of orbitals often changes a share by 10 to 60% of itself, and typically moves a centre by 0.1 eV, or by 0.3 for an early metal's d and 0.7 for a metal's p."}, "notes": ["Our DFT code projects the states on free atoms' orbitals, made orthogonal by Löwdin's method, and our own script averages over energy, so counts and shares are approximate.", "A shell's centre is the mean energy of the middle 80% of its filled states, over all its element's atoms, and its marks are the means around their 10% and 90% points. Its count includes its share of the bonds, so a formally empty shell has one too.", "Energies are from the Fermi level, and states are counted down to −17 eV. A shell may have gaps between its marks, so its centre is a mean and needn't be a level. Weight in a distant band can pull a mark far out, and the centre too.", "Densities of states are of both spins, and are converged to about 5%, except beside narrow peaks and in dips. Those at the Fermi level are averaged over about 0.1 eV, so beside a steep edge they take in its tail.", "The rest of the states lies in shells that aren't named, such as most elements' outer s, or in no orbital, as between the atoms. Most metals' empty p shells aren't projected on, so their neighbours' counts and shares take in part of that weight.", "These states are calculated without spin–orbit coupling, which would split Sb 5p.", "The remaining notes are on the crystal's structure and ground state.", "r²SCAN can give a metal moments that are too large, or that the real one lacks, and can choose the wrong order."], "caution": "The crystal's structure or ground state is in some doubt; see the notes after the results.", "structure": {"cell": {"a": 7.243, "b": 3.861, "c": 8.867}, "sites": [["Zr", "4c", 0.0559, 0.25, 0.1638], ["Ti", "4c", 0.1269, 0.25, 0.558], ["Sb", "4c", 0.2479, 0.25, 0.8588]], "relaxed_in": "r²SCAN", "starting_structure": "a calculated one from the Alexandria database"}, "values": {"filled_shells": {"Zr 4d": {"electrons_per_atom": 3.3, "centre_eV": -2.01, "lower_mark_eV": -5.7, "upper_mark_eV": -0.5}, "Ti 3d": {"electrons_per_atom": 3.0, "centre_eV": -1.42, "lower_mark_eV": -4.1, "upper_mark_eV": -0.3}, "Sb 5s": {"electrons_per_atom": 1.5, "centre_eV": -10.48, "lower_mark_eV": -11.1, "upper_mark_eV": -9.0}, "Sb 5p": {"electrons_per_atom": 3.7, "centre_eV": -3.87, "lower_mark_eV": -5.3, "upper_mark_eV": -2.4}}, "states_at_the_fermi_level_per_eV_per_atom": 0.5, "mean_states_per_eV_per_atom_in_ranges_from_the_fermi_level": {"−1.5 to 0 eV": 1.02, "−0.3 to 0 eV": 0.51, "0 to 0.3 eV": 0.56, "0 to 1.5 eV": 0.75}, "shares_at_the_fermi_level_percent": {"Ti 3d": 51, "Zr 4d": 40, "Sb 5p": 3, "the rest": 6}, "states_at_the_fermi_level_per_eV_per_atom_of_its_element": {"Zr 4d": 0.59, "Ti 3d": 0.77, "Sb 5s": 0.005, "Sb 5p": 0.041}}, "ground_state": {"method": "r²SCAN", "program": "our DFT code", "energy_above_hull_meV_per_atom": 0, "magnetic_order": "antiferromagnetic"}, "notes_on_the_results": {"notes": ["Within 1.5 eV of the Fermi level the density of states, per eV and atom and averaged over about 0.1 eV, is highest (1.80) at −1.40 eV. It stays above half of that from −1.53 to −0.93 eV, which reaches beyond those 1.5 eV. Within 1.5 eV of the Fermi level it is lowest (0.49) at +0.05 eV.", "The remaining notes are on the crystal's structure and ground state.", "In its magnetic order, a distortion shifts atoms by up to 0.03 Å, which is averaged out in the structure that is given."]}, "run_times": {"this_property": ["Our DFT code, r²SCAN single point with density of states (24 atoms, 100 k-points, 648-point k-mesh for the density of states, spin-polarised): 7.9 min on 16 vCPUs (AMD EPYC)."]}}